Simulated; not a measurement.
{"formula": "Ba3BiRh2O9", "space_group": "P-3m1", "property": "orbital make-up of the electronic states", "method": {"name": "r²SCAN, with Löwdin's projections of the states", "program": "our DFT code", "known_error": "In our tests on 61 crystals, our DFT code and VASP agreed within 0.05 eV on a centre and 1 point on a share nine times in ten, but another choice of orbitals often changes a share by 10 to 60% of itself, and typically moves a centre by 0.1 eV, or by 0.3 for an early metal's d and 0.7 for a metal's p."}, "notes": ["Our DFT code projects the states on free atoms' orbitals, made orthogonal by Löwdin's method, and our own script averages over energy, so counts and shares are approximate.", "A shell's centre is the mean energy of the middle 80% of its filled states, over all its element's atoms, and its marks are the means around their 10% and 90% points. Its count includes its share of the bonds, so a formally empty shell has one too.", "What a shell has below the lowest energy that is counted, as in the 2s bands of N, O and F, is left out, so its count can be short.", "Energies are from the Fermi level, and states are counted down to −12 eV, or −17 for Ba 5p and Bi 6s. A shell may have gaps between its marks, so its centre is a mean and needn't be a level. Weight in a distant band can pull a mark far out, and the centre too.", "Densities of states are of both spins, and are converged to about 5%, except beside narrow peaks and in dips. Those at the Fermi level are averaged over about 0.1 eV, so beside a steep edge they take in its tail.", "The rest of the states lies in shells that aren't named, such as most elements' outer s, or in no orbital, as between the atoms. Most metals' empty p shells aren't projected on, so their neighbours' counts and shares take in part of that weight.", "The empty d shell of Ba is projected on for the shares, and not for the counts.", "The d shell of Ba is wide enough to take in part of the neighbours' states, so its weight at the Fermi level can be too high.", "These states are calculated without spin–orbit coupling, which would split Ba 5p and Bi 6p.", "The remaining notes are on the crystal's structure and ground state.", "Without a U, r²SCAN can turn an insulating oxide or halide with moments into a metal.", "The magnetic orders were compared without spin–orbit coupling, which is strong on Rh, and can change which is lowest.", "r²SCAN can give a metal moments that are too large, or that the real one lacks, and can choose the wrong order."], "caution": "The crystal's structure or ground state is in some doubt; see the notes after the results.", "structure": {"cell": {"a": 5.854, "c": 7.206}, "sites": [["Ba", "1a", 0, 0, 0], ["Ba", "2d", "1/3", "2/3", 0.3252], ["Bi", "1b", 0, 0, 0.5], ["Rh", "2d", "1/3", "2/3", 0.8467], ["O", "3e", 0.5, 0, 0], ["O", "6i", 0.1779, 0.8221, 0.6835]], "relaxed_in": "r²SCAN", "starting_structure": "a calculated one from the Alexandria database"}, "values": {"filled_shells": {"Ba 5p": {"electrons_per_atom": 5.9, "centre_eV": -11.65, "lower_mark_eV": -11.9, "upper_mark_eV": -10.7}, "Bi 6s": {"electrons_per_atom": 1.5, "centre_eV": -8.37, "lower_mark_eV": -10.5, "upper_mark_eV": -1.0}, "Bi 6p": {"electrons_per_atom": 1.2, "centre_eV": -5.27, "lower_mark_eV": -7.5, "upper_mark_eV": -2.2}, "Rh 4d": {"electrons_per_atom": 6.9, "centre_eV": -3.86, "lower_mark_eV": -6.5, "upper_mark_eV": -0.6}, "O 2p": {"electrons_per_atom": 5.1, "centre_eV": -3.14, "lower_mark_eV": -6.1, "upper_mark_eV": -1.2}}, "states_at_the_fermi_level_per_eV_per_atom": 0.23, "mean_states_per_eV_per_atom_in_ranges_from_the_fermi_level": {"−1.5 to 0 eV": 0.5, "−0.3 to 0 eV": 0.22, "0 to 0.3 eV": 0.48, "0 to 1.5 eV": 0.21}, "shares_at_the_fermi_level_percent": {"Rh 4d": 52, "O 2p": 42, "Ba 5d": 4, "the rest": 2}, "states_at_the_fermi_level_per_eV_per_atom_of_its_element": {"Ba 5d": 0.044, "Bi 6s": 0.002, "Bi 6p": 0.01, "Rh 4d": 0.92, "O 2p": 0.16}}, "ground_state": {"method": "r²SCAN", "program": "our DFT code", "energy_above_hull_meV_per_atom": 48, "magnetic_order": "ferromagnetic"}, "notes_on_the_results": {"notes": ["Within 1.5 eV of the Fermi level the density of states, per eV and atom and averaged over about 0.1 eV, is highest (0.82) at −0.75 eV. Within 1.5 eV of the Fermi level it is lowest (0.004) at +0.65 eV.", "The remaining notes are on the crystal's structure and ground state.", "The Rh ions lie on a symmetry axis and, by a rough count from the net moment, may have their d level partly filled, and no run started from a Jahn–Teller distortion that alternates from ion to ion. So r²SCAN could have missed a gap that needs such a distortion, or an order of the orbitals or charges."]}, "run_times": {"this_property": ["Our DFT code, r²SCAN single point with density of states, 2 runs (15 atoms, 245 k-points, 1,521-point k-mesh for the density of states, spin-polarised): 43 to 44 s each on 16 vCPUs (AMD EPYC).", "Of these, the runs added for the analysis of the shells (methods run: r²SCAN) used 11 vCPU-minutes.", "Of these, the runs added for the analysis of the Fermi level (methods run: r²SCAN) used 12 vCPU-minutes.", "A calculation may also rest on runs that weren't added for it."]}}